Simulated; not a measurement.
{"formula": "Sr14Sn3P12", "space_group": "R3", "property": "spin–orbit splittings at the band edges", "method": {"name": "r²SCAN with spin–orbit coupling", "program": "dft", "known_error": "In our tests on 11 semiconductors with no atom heavier than tellurium, r²SCAN's split-off energies were typically 5% under the measured ones (in Carrier and Wei, arXiv:cond-mat/0403409), while its gaps are usually too narrow, and its spin splittings have had only one test against measurement (Sakano et al., arXiv:1205.3005)."}, "notes": ["The bands, and so the gap, were made self-consistent with spin–orbit coupling, with no atom moved.", "Coordinates of k are in the reciprocal axes of the conventional cell.", "The remaining notes are on the crystal's structure and ground state.", "The gap in r²SCAN+rVV10 is typically 20 to 30% too narrow, by our tests."], "values": {"r²SCAN_gap_without_the_coupling_eV": 1.39, "r²SCAN_gap_with_the_coupling_eV": 1.38, "valence_top_at": "near k = (0.29, −0.21, 0.75)", "conduction_bottom_at": "near k = (0.02, −0.01, 0.75)", "valence_spin_splitting_meV": 3, "conduction_spin_splitting_meV": 1}, "structure": {"cell": {"a": 12.744, "c": 16.995}, "sites": [["Sr", "3a", 0, 0, 0], ["Sr", "3a", 0, 0, 0.2118], ["Sr", "9b", 0.0399, 0.4432, 0.8239], ["Sr", "9b", 0.0445, 0.5955, 0.0867], ["Sr", "9b", 0.0445, 0.5937, 0.5816], ["Sr", "9b", 0.0697, 0.4749, 0.3408], ["Sn", "3a", 0, 0, 0.3988], ["Sn", "3a", 0, 0, 0.565], ["Sn", "3a", 0, 0, 0.7926], ["P", "9b", 0.161, 0.71, 0.7677], ["P", "9b", 0.1689, 0.465, 0.0084], ["P", "9b", 0.1701, 0.7183, 0.2617], ["P", "9b", 0.1722, 0.4582, 0.5268]], "relaxed_in": "r²SCAN+rVV10", "starting_structure": "a guess, made by putting other elements into another crystal's structure, and relaxing or resizing it with learned potentials"}, "ground_state": {"method": "r²SCAN+rVV10", "program": "dft", "energy_above_hull_meV_per_atom": 0, "magnetic_order": "none"}, "notes_on_the_results": {"notes": ["Without the coupling, neither edge is a threefold level that lies clear of the other bands, so no split-off energy is given.", "Spins at the valence edge: the band's two branches lie 2.9 meV apart. The edge lies 0.175 Å⁻¹ from the zone-boundary point k = (0, 0.5, 1), where time reversal makes them meet, and 7.0 meV higher than the band there. That is more than the splitting, so the edge has been moved by something else, and no linear coefficient describes it.", "Spins at the conduction edge: the band's two branches lie within 1 meV of each other. The edge is a valley away from the k-points at which time reversal makes them meet, so it has no linear coefficient. Of such points the band comes nearest to the edge at the zone-boundary point k = (0.5, 0, 0.5), 92 meV higher, near which its branches part by 2αk, with α of 0.09 eV Å roughly along [3 2 0], under 0.05 roughly along [1 −2 0], and next to nothing at right angles to both."]}, "run_times": {"this_property": ["r²SCAN single point (29 atoms, 3×3×3 k-mesh): 32 s on 4 vCPUs (AMD EPYC).", "r²SCAN single point (29 atoms, 54 k-points): 21 s on 16 vCPUs (AMD EPYC).", "r²SCAN single point with band energies, 3 runs (29 atoms, 3×3×3 k-mesh): from 27 s (bands at 21 k-points) to 39 s (bands at 38 k-points) on 16 vCPUs (AMD EPYC), summing to 99 s.", "r²SCAN+SOC single point with band energies (29 atoms, 3×3×3 k-mesh, with a search for the band edges over many further k-points): 2.6 min on 16 vCPUs (AMD EPYC).", "Together these used 76 vCPU-minutes."]}}